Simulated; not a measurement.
{"formula": "RhSn2", "space_group": "I4/mcm", "property": "relaxed structure and ground state", "method": {"name": "PBE0", "program": "dft", "in_general": "The crystal is relaxed with density functional theory in a plane-wave PAW code, using PBE0, a hybrid functional with a quarter of exact exchange, with spin. DFT starts from a learned potential's guess (PET-MAD or PET-OMat) where that lies near the starting structure, and from the starting structure too where the guess goes far. A few collinear magnetic orders are tried wherever a moment survives, and the relaxation keeps the starting symmetry unless such an order lowers it. All this is at 0 K, for perfectly ordered crystals, without zero-point energy, spin–orbit coupling, a Hubbard U or long-range dispersion forces. Here r²SCAN relaxes each crystal first and searches its magnetic orders. PBE0 then relaxes it again on a coarser k-mesh, and its energy is corrected to the usual mesh by the change that r²SCAN shows between the two. In HSE06, where we tested it, that leaves an error of about 2 meV per atom in an insulator, and up to 20 in a metal. Where both functionals give a crystal no moments and a gap of over 0.15 eV, and r²SCAN shows that the coarser mesh displaces its structure, that is corrected in the same way."}, "notes": ["PBE0 began from r²SCAN's result, and ran on a coarser k-mesh. Its energy is corrected to the usual mesh by the change that r²SCAN shows between the two, which in a metal leaves it uncertain by 5 to 20 meV per atom."], "structure": {"cell": {"a": 6.44, "c": 5.6}, "sites": [["Rh", "4a", 0, 0, 0.25], ["Sn", "8h", 0.163, 0.663, 0]], "relaxed_in": "PBE0", "starting_structure": "a measured one from the Crystallography Open Database", "before_relaxation": {"space_group": "I4/mcm", "cell": {"a": 6.41, "c": 5.656}, "sites": [["Rh", "4a", 0, 0, 0.25], ["Sn", "8h", 0.1605, 0.6605, 0]]}}, "values": {"volume_Å3_per_atom": 19.35, "density_g_per_cm3": 9.73, "formation_energy_eV_per_atom": -0.535, "band_gap_eV": 0.0, "magnetic_order": "none"}, "measured": ["Measured at an unlisted temperature: a = 6.410 Å and c = 5.656 Å (Havinga et al., Journal of the Less-Common Metals 27, 169, 1972; COD 1523795). The relaxed volume is 0.1% smaller. In the measured cell, the relaxed fractional coordinates put every atom within 0.03 Å of its measured place."], "notes_on_the_results": {"notes": ["Relaxed RhSn₂: space group I4/mcm, 6 atoms in the primitive cell, 19.35 Å³ per atom, 9.73 g/cm³", "Neighbours: Rh has 8 Sn at 2.79 Å and 2 Rh at 2.80 Å. Sn has 4 Rh at 2.79 Å and 11 Sn at 2.97 to 3.50 Å.", "Formation energy: −0.535 eV per atom, from fcc Rh (space group Fm-3m) and grey Sn (space group Fd-3m).", "Magnetism: no moments. No lower state with moments came from a search in r²SCAN, or from a start with high spins in PBE0.", "r²SCAN had relaxed the crystal to 19.70 Å³ per atom.", "Band gap (PBE0): none, so it is a metal."]}, "run_times": {"this_calculation": ["r²SCAN single point, 7 runs (6 atoms): from 5 s (9×9×9 k-mesh) to 10 s (256 k-points, spin-polarised, light settings) on 4 vCPUs, summing to 52 s.", "r²SCAN relaxation, 2 runs (6 atoms, 4 steps): 10 s (9×9×9 k-mesh) and 12 s (7×7×7 k-mesh) on 4 vCPUs.", "PBE0 single point, 3 runs (6 atoms, 5×5×5 k-mesh): from 34 s to 1.8 min (spin-polarised) on 16 vCPUs, summing to 3.6 min.", "PBE0 relaxation (6 atoms, 5×5×5 k-mesh, 7 steps): 1.9 min on 16 vCPUs (AMD EPYC).", "Together these used 92 vCPU-minutes."]}}